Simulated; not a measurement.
{"material": "amorphous Sn₅₉Hf₂₉In₁₂ oxide", "family": "amorphous oxide semiconductors", "design": {"base": "Sn", "second": "In", "second_percent": 12, "third": "Hf", "third_percent": 29, "fourth": null, "fourth_percent": 0}, "nominal_atomic_percent": {"Hf": 9.86, "In": 4.08, "O": 65.99, "Sn": 20.07}, "method": "One cell of this glass, which learned potentials quenched from the melt and DFT then relaxed. One cell's values scatter about the glass's. Springs kept the hot anions from pairing. So fast a quench leaves more disorder than a real glass has, and the composition may really crystallise or unmix. VASP then calculated the cells in r²SCAN+rVV10 at one k-point, without spin. A cell counts as relaxed if no force is over 0.15 eV/Å. A learned potential proposes how the ions follow a strain or a field, and directions in which it slides are pinned. That can leave one cell's modulus a fifth too high. The moduli are Voigt's averages, an upper bound. Neighbours are counted within 1.32 times the cation's usual distance to its three nearest anions, and their means are over the cations. The mean bond length averages each kind of bond's median. The formation energy is from the elements' crystals and molecules, whose runs had their own cutoff and k-meshes, with no correction. The electrons' responses are plain r²SCAN's. ε∞ is from our DFT code, by perturbation theory on a 3×3×3 mesh, with the cells as VASP had relaxed them. The ions' part of κ is VASP's, with Born charges from a finite field at one k-point. The spectrum is VASP's, of independent electrons on a 3×3×3 mesh, with the empty bands raised by HSE06's shift. Tauc's line is fitted where α is 30,000 to 200,000 per cm, and no gap is given where it ends well below the cells' lowest transitions. The index is at 633 nm, from our DFT code's ε∞, with that spectrum's dispersion.", "check_against_measurements": {"summary": "Against measurements on dense films and bulk glasses of oxides and oxynitrides, this method's mean error, and its root-mean-square error in a change, were: density 1% low and 5% (45 cases); Young's modulus 18% low and 21% (29 cases); index 1% high and 3% (34 cases); dielectric constant κ 3% low and 37% (76 cases); Tauc gap 13% low and 23% (31 cases, and 1 with no value). Over amorphous materials of all sorts, they were 1% high and 2% for 50 bond lengths, and 1% high and 13% for 53 coordination numbers. No formation energy or thermal conductivity was compared. Those cases had ε∞ from VASP's finite field at one k-point, so the index and κ with our DFT code's ε∞ haven't been compared with measurements.", "properties": {"density": {"bar": "met", "least_change_taken_as_resolved": "12%"}, "Young's modulus": {"bar": "missed, with an error in a change of 21% (23% among films), against a bar of 11% and 64% for predicting no change", "least_change_taken_as_resolved": "26%"}, "refractive index": {"bar": "missed, with an error in a change of 4.1% among films, against a bar of 3.5% and 19% for predicting no change", "least_change_taken_as_resolved": "7%"}, "dielectric constant κ": {"bar": "missed, with an error in a change of 37% (45% among films), against a bar of 15% and 90% for predicting no change", "least_change_taken_as_resolved": "57%"}, "mean bond length": {"bar": "missed, with an error in a change of 2.7% among films, against a bar of 2% and 22% for predicting no change", "least_change_taken_as_resolved": "4%"}, "mean coordination number": {"bar": "missed, with an error in a change of 13% (15% among films), against a bar of 10% and 69% for predicting no change", "least_change_taken_as_resolved": "17%"}}}, "atoms_in_the_cell": {"Hf": 10, "In": 4, "O": 66, "Sn": 20}, "density_g_per_cm3": 7.534, "youngs_modulus_gpa": 142.329, "mean_coordination": 6.088, "mean_bond_length_angstrom": 2.103, "formation_energy_ev_per_atom": -2.33, "static_dielectric_constant": 17.142, "refractive_index": 2.121, "tauc_gap_ev": 2.99, "bulk_modulus_gpa": 125.078, "shear_modulus_gpa": 54.31, "electronic_dielectric_constant": 4.33, "hse06_gap_between_levels_at_gamma_ev": 2.779, "failures": [], "structure_from_the_learned_potential": {"cubic_cell_side_angstrom": 10.798, "positions_angstrom": {"Hf": [[4.604, 7.535, 5.976], [2.416, 3.171, 3.185], [7.622, 10.175, 4.868], [2.779, 9.241, 2.208], [4.524, 6.437, 1.097], [4.942, 9.446, 10.593], [0.021, 10.644, 3.502], [5.141, 1.493, 2.285], [9.184, 7.266, 5.37], [1.334, 3.713, 8.666]], "In": [[1.741, 5.68, 5.431], [7.055, 4.379, 1.638], [9.399, 5.81, 9.781], [3.439, 0.334, 4.952]], "O": [[4.002, 10.273, 8.892], [8.928, 0.807, 4.218], [0.468, 2.001, 7.815], [8.394, 5.79, 6.27], [4.73, 8.475, 1.671], [3.041, 5.102, 0.288], [2.968, 5.013, 3.913], [7.219, 1.989, 2.247], [2.782, 7.011, 6.802], [4.771, 7.484, 10.064], [6.659, 6.573, 1.398], [8.658, 9.403, 0.032], [3.074, 10.189, 0.413], [0.93, 1.702, 2.731], [4.977, 4.762, 2.132], [1.418, 4.109, 6.736], [8.384, 2.363, 8.24], [1.672, 8.059, 10.272], [8.676, 6.543, 3.411], [8.111, 4.291, 10.653], [0.217, 7.707, 6.607], [2.613, 7.16, 1.877], [9.76, 0.596, 1.785], [6.597, 4.379, 8.232], [1.474, 9.67, 7.918], [5.153, 6.833, 4.086], [9.454, 10.525, 8.211], [6.424, 9.711, 9.068], [4.509, 9.527, 6.032], [0.657, 9.316, 1.918], [5.802, 7.267, 7.393], [0.615, 3.937, 4.224], [0.182, 6.55, 4.387], [1.92, 9.845, 3.997], [0.357, 0.483, 5.565], [7.105, 0.063, 6.615], [6.976, 4.252, 3.77], [10.301, 6.723, 0.795], [3.569, 4.009, 8.542], [9.773, 9.284, 4.679], [5.936, 0.021, 0.87], [2.476, 2.096, 9.629], [6.24, 0.737, 4.145], [6.733, 3.009, 6.066], [5.592, 1.915, 8.648], [4.221, 1.4, 6.598], [10.142, 7.964, 9.161], [9.937, 4.545, 8.246], [4.452, 2.74, 3.788], [2.263, 2.108, 4.912], [8.663, 8.692, 6.832], [7.729, 7.016, 9.38], [10.765, 2.878, 10.317], [3.376, 2.456, 1.466], [5.403, 5.023, 10.462], [9.152, 3.71, 2.404], [7.621, 9.489, 2.729], [0.847, 4.487, 1.732], [9.295, 3.046, 5.533], [3.976, 10.794, 2.942], [0.367, 0.048, 10.257], [8.327, 1.389, 10.557], [5.695, 2.636, 0.41], [4.633, 4.925, 6.082], [7.201, 8.153, 4.9], [1.124, 5.718, 9.295]], "Sn": [[7.613, 2.37, 4.302], [1.431, 6.171, 0.559], [7.887, 0.116, 1.3], [2.21, 0.115, 9.473], [0.456, 2.521, 5.749], [3.954, 3.381, 10.51], [7.081, 2.793, 9.72], [10.621, 8.908, 0.152], [1.339, 7.584, 8.285], [5.427, 0.061, 7.569], [9.872, 1.387, 9.192], [10.441, 2.509, 1.438], [4.967, 3.244, 7.153], [8.348, 3.998, 7.034], [10.246, 5.244, 3.086], [8.241, 8.909, 8.783], [6.928, 7.605, 3.011], [5.967, 6.191, 8.998], [10.544, 9.734, 6.683], [5.012, 4.717, 4.133]]}}, "structure_relaxed_by_dft": {"cubic_cell_side_angstrom": 10.774, "positions_angstrom": {"Hf": [[4.626, 7.484, 5.983], [2.398, 3.223, 3.181], [7.607, 10.168, 4.828], [2.78, 9.206, 2.219], [4.522, 6.41, 1.11], [4.945, 9.42, 10.57], [0.016, 10.64, 3.489], [5.121, 1.487, 2.297], [9.157, 7.252, 5.316], [1.339, 3.714, 8.632]], "In": [[1.67, 5.752, 5.428], [7.031, 4.342, 1.627], [9.37, 5.76, 9.792], [3.382, 0.335, 4.959]], "O": [[3.998, 10.252, 8.88], [8.916, 0.823, 4.167], [0.48, 2.004, 7.779], [8.38, 5.755, 6.205], [4.745, 8.455, 1.688], [3.059, 5.105, 0.265], [2.957, 5.036, 3.968], [7.21, 2.01, 2.236], [2.812, 7.0, 6.845], [4.74, 7.457, 10.048], [6.64, 6.547, 1.388], [8.631, 9.371, 0.045], [3.069, 10.146, 0.414], [0.933, 1.702, 2.755], [4.948, 4.734, 2.141], [1.396, 4.14, 6.709], [8.356, 2.347, 8.194], [1.656, 8.027, 10.282], [8.621, 6.564, 3.376], [8.097, 4.243, 10.625], [0.251, 7.627, 6.575], [2.618, 7.127, 1.884], [9.761, 0.606, 1.745], [6.578, 4.369, 8.216], [1.458, 9.633, 7.915], [5.14, 6.834, 4.059], [9.452, 10.475, 8.196], [6.41, 9.683, 9.062], [4.487, 9.487, 6.027], [0.654, 9.286, 1.926], [5.841, 7.296, 7.406], [0.571, 3.979, 4.189], [0.173, 6.608, 4.283], [1.896, 9.809, 4.004], [0.351, 0.49, 5.551], [7.102, 0.026, 6.606], [6.972, 4.262, 3.762], [10.273, 6.573, 0.9], [3.559, 3.998, 8.514], [9.739, 9.275, 4.681], [5.914, 0.018, 0.893], [2.465, 2.098, 9.623], [6.226, 0.747, 4.122], [6.7, 2.999, 6.046], [5.574, 1.895, 8.617], [4.191, 1.396, 6.587], [10.125, 7.906, 9.19], [9.91, 4.534, 8.228], [4.441, 2.753, 3.797], [2.252, 2.142, 4.905], [8.682, 8.613, 6.841], [7.711, 6.975, 9.385], [10.738, 2.878, 10.273], [3.353, 2.448, 1.478], [5.403, 4.995, 10.456], [9.155, 3.733, 2.348], [7.62, 9.478, 2.715], [0.927, 4.413, 1.722], [9.261, 3.021, 5.521], [3.955, 10.763, 2.951], [0.373, 0.06, 10.235], [8.285, 1.344, 10.488], [5.671, 2.607, 0.413], [4.679, 4.974, 6.095], [7.175, 8.154, 4.894], [1.119, 5.694, 9.287]], "Sn": [[7.603, 2.387, 4.292], [1.445, 6.149, 0.556], [7.871, 0.138, 1.296], [2.211, 0.124, 9.458], [0.447, 2.549, 5.716], [3.936, 3.367, 10.497], [7.054, 2.766, 9.687], [10.597, 8.93, 0.156], [1.338, 7.553, 8.282], [5.411, 0.048, 7.537], [9.846, 1.386, 9.14], [10.464, 2.52, 1.427], [4.951, 3.245, 7.132], [8.323, 3.994, 7.016], [10.223, 5.312, 2.96], [8.219, 8.863, 8.768], [6.868, 7.612, 2.992], [5.946, 6.173, 8.985], [10.53, 9.692, 6.656], [5.009, 4.716, 4.143]]}}, "run_times": ["r²SCAN response to a field in our DFT code, 4 runs (100 atoms): 34 to 42 s each on one H100."]}